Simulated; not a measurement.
{"formula": "La3Ru4P4", "space_group": "Immm", "property": "Bader charges", "method": {"name": "r²SCAN, with Bader's analysis of the density", "program": "our DFT code", "known_error": "In our tests on over 100 crystals, our DFT code's and VASP's mean charges of an element differed by 0.01 e in the median, and by about 0.3 e at most, in perchlorates, where our DFT code's match a calculation with all the electrons."}, "notes": ["Sites are numbered by element in the order of the structure's list, and are given only where an element's atoms differ by 0.05 e or more.", "A Bader charge is not an oxidation state: in a salt it's usually smaller, and in an alloy it also counts how the atoms share the space.", "Our own script averages the atoms' charges, and gives any maximum of the density on a bond between two like atoms of a non-metal or metalloid to those atoms.", "Electrons between the atoms, as in an electride, count as an atom's unless the density has a maximum there."], "structure": {"cell": {"a": 4.095, "b": 4.165, "c": 23.98}, "sites": [["La", "2a", 0, 0, 0], ["La", "4j", 0.5, 0, 0.1435], ["Ru", "4i", 0, 0, 0.2493], ["Ru", "4j", 0.5, 0, 0.4004], ["P", "4i", 0, 0, 0.4491], ["P", "4j", 0.5, 0, 0.2993]], "relaxed_in": "r²SCAN", "starting_structure": "a calculated one from the Open Quantum Materials Database"}, "values": {"mean_charges_e": {"La": 1.53, "Ru": -0.42, "P": -0.72}, "charges_of_unlike_sites_e": {"Ru1": -0.2, "Ru2": -0.65, "P1": -0.9, "P2": -0.54}, "mean_basin_volumes_Å3": {"La": 20.1, "Ru": 18.4, "P": 17.6}}, "ground_state": {"method": "r²SCAN", "program": "our DFT code", "energy_above_hull_meV_per_atom": 91, "magnetic_order": "none"}, "run_times": {"this_property": ["Our DFT code, r²SCAN single point with Bader charges (11 atoms, 480 k-points): 42 s on 4 vCPUs (AMD EPYC)."]}}